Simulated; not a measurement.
{"formula": "Cs2NpO4", "space_group": "I4/mmm", "property": "altermagnetism and spin splitting", "method": {"name": "r²SCAN+U (U = 1 eV on Np)", "program": "dft", "known_error": "Its classing of a given order agreed with a second analysis for all 137 antiferromagnets in our tests, so it is as sure as the calculated order and structure."}, "notes": ["In the calculated order, spins are opposed in all of the Np–Np pairs at 4.38 Å and in none at 6.20 Å. The real crystal's pattern can be another.", "The values leave out spin–orbit coupling.", "The remaining notes are on the crystal's structure and ground state.", "The moments on neptunium are the spins alone, without the orbital moment, which opposes the spin and is usually as large or larger. The real moments on neptunium, and their order, may be quite different, or they may vanish.", "With spin–orbit coupling a gap in r²SCAN+U is usually too narrow, so it needn't be nearer the real one than the gap without.", "r²SCAN+U can choose the wrong magnetic order, or give one to a crystal that really has none."], "values": {"is_altermagnet": false, "largest_spin_moment_within_a_sphere_μB": 0.95}, "structure": {"cell": {"a": 4.383, "c": 14.913}, "sites": [["Cs", "4e", 0, 0, 0.3457], ["Np", "2a", 0, 0, 0], ["O", "4c", 0, 0.5, 0], ["O", "4e", 0, 0, 0.1271]], "relaxed_in": "r²SCAN+U (U = 1 eV on Np)", "starting_structure": "a calculated one from the Materials Project"}, "ground_state": {"method": "r²SCAN+U", "program": "dft", "energy_above_hull_meV_per_atom": 0, "magnetic_order": "antiferromagnetic"}, "notes_on_the_results": {"notes": ["It isn't an altermagnet, since a translation takes one spin's atoms to the other's, which makes the two spins' bands the same at every k-point. None of the orders that were searched is one."]}}